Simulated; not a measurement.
{"formula": "Zn2Sn", "space_group": "Imm2", "property": "orbital make-up of the electronic states", "method": {"name": "r²SCAN, with Löwdin's projections of the states", "program": "our DFT code", "known_error": "In our tests on 61 crystals, our DFT code and VASP agreed within 0.05 eV on a centre and 1 point on a share nine times in ten, but another choice of orbitals often changes a share by 10 to 60% of itself, and typically moves a centre by 0.1 eV, or by 0.3 for an early metal's d and 0.7 for a metal's p."}, "notes": ["Our DFT code projects the states on free atoms' orbitals, made orthogonal by Löwdin's method, and our own script averages over energy, so counts and shares are approximate.", "A shell's centre is the mean energy of the middle 80% of its filled states, over all its element's atoms, and its marks are the means around their 10% and 90% points. Its count includes its share of the bonds, so a formally empty shell has one too.", "In our tests against measurement (in arXiv:1505.05245 and arXiv:2007.11150), r²SCAN put the d states of Zn and Cd 1.6 to 3.2 eV too high.", "Energies are from the Fermi level, and states are counted down to −17 eV. A shell may have gaps between its marks, so its centre is a mean and needn't be a level. Weight in a distant band can pull a mark far out, and the centre too.", "Densities of states are of both spins, and are converged to about 5%, except beside narrow peaks and in dips. Those at the Fermi level are averaged over about 0.1 eV, so beside a steep edge they take in its tail.", "The rest of the states lies in shells that aren't named, such as most elements' outer s, or in no orbital, as between the atoms. Most metals' empty p shells aren't projected on, so their neighbours' counts and shares take in part of that weight.", "These states are calculated without spin–orbit coupling, which would split Sn 5p.", "The remaining notes are on the crystal's structure and ground state.", "r²SCAN puts grey tin, the reference for Sn, about 0.1 eV per atom too far below white tin, the metal (against the real difference in Mehl et al., arXiv:2010.07168). So a metal's formation energy can be about 0.1 eV too high for each Sn atom, as our fit to measured intermetallics also finds, with a wide scatter. That changes its energy above the hull only where elemental Sn is a competing phase."], "values": {"filled_shells": {"Zn 3d": {"electrons_per_atom": 10.0, "centre_eV": -7.88, "lower_mark_eV": -8.5, "upper_mark_eV": -7.4}, "Sn 5s": {"electrons_per_atom": 1.8, "centre_eV": -7.15, "lower_mark_eV": -9.8, "upper_mark_eV": -2.7}, "Sn 5p": {"electrons_per_atom": 3.3, "centre_eV": -3.0, "lower_mark_eV": -7.5, "upper_mark_eV": -0.6}}, "states_at_the_fermi_level_per_eV_per_atom": 0.27, "mean_states_per_eV_per_atom_in_ranges_from_the_fermi_level": {"−1.5 to 0 eV": 0.34, "−0.3 to 0 eV": 0.28, "0 to 0.3 eV": 0.26, "0 to 1.5 eV": 0.32}, "shares_at_the_fermi_level_percent": {"Sn 5p": 59, "Sn 5s": 5, "Zn 3d": 2, "the rest": 34}, "states_at_the_fermi_level_per_eV_per_atom_of_its_element": {"Zn 3d": 0.009, "Sn 5s": 0.042, "Sn 5p": 0.47}}, "structure": {"cell": {"a": 4.251, "b": 11.808, "c": 4.657}, "sites": [["Zn", "2a", 0, 0, 0], ["Zn", "2b", 0, 0.5, 0.1745], ["Zn", "4d", 0, 0.1137, 0.5037], ["Sn", "4d", 0, 0.3366, 0.6371]], "relaxed_in": "r²SCAN", "starting_structure": "a calculated one from the Alexandria database"}, "ground_state": {"method": "r²SCAN", "program": "our DFT code", "energy_above_hull_meV_per_atom": 94, "magnetic_order": "none"}, "notes_on_the_results": {"notes": ["Within 1.5 eV of the Fermi level the density of states, per eV and atom and averaged over about 0.1 eV, is highest (0.40) at +1.00 eV. Within 1.5 eV of the Fermi level it is lowest (0.26) at +0.05 eV.", "The remaining notes are on the crystal's structure and ground state.", "The crystal's relaxation began in space group P1 with 6 atoms in the primitive cell, and ended within 0.03 Å of the higher symmetry of space group Imm2."]}, "run_times": {"this_property": ["Our DFT code, r²SCAN single point with density of states (6 atoms, 432 k-points, 2,805-point k-mesh for the density of states): 67 s on 16 vCPUs (AMD EPYC)."]}}